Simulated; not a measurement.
{"formula": "WS2", "space_group": "P-6m2", "property": "point defect", "of": {"defect": "W on S's site", "site": ["S", "2h", "1/3", "2/3", 0.0809]}, "method": {"name": "r²SCAN+rVV10 supercell at one k-point, searched from several starting structures in PBEsol, corrected for its size, and set against HSE06's band edges", "program": "VASP 6.6.1, with our DFT code for the band edges and the permittivity, our DFT code for the search for higher spins, and pydefect 0.10.1 for the correction"}, "notes": ["Charges from +2 to −2 were calculated, in a supercell of 81 atoms whose images lie 9.5 Å apart. There, at one mean-value k-point, away from Γ, VASP relaxed 22 defect structures with PBEsol, and then, with r²SCAN+rVV10, the best at each charge that the defect held. A relaxation stops, often at its first step in the second functional, once it is predicted to gain under 4 meV more in the first or 8 meV in the second, and that gain is counted. One that runs out of steps may have up to 50 meV left. The size correction (after Kumagai and Oba) uses a static permittivity of 4.8 to 12.9 by axis. Of three sites it is on the one that is lowest at a charge of 0, by 0.59 and 0.78 eV in PBEsol. Its other charges were started only there, and on another site its levels may differ.", "Where W has a partly filled d or f shell, its levels are less sure, since r²SCAN misplaces such a shell.", "The remaining notes are on the crystal's structure and ground state.", "The gap in r²SCAN+rVV10 is typically 20 to 30% too narrow, by our tests."], "caution": "Some of these results are doubtful; see the notes after them.", "values": {"host_band_gap_eV": 1.68, "stable_charges": null, "transition_levels": [{"charges": "+2/+1", "above_valence_band_eV": null, "below_conduction_band_eV": null}, {"charges": "+1/0", "above_valence_band_eV": null, "below_conduction_band_eV": null}], "formation_energy_with_fermi_level_at_valence_band_top_eV": {"+2": null, "+1": 4.23, "0": 5.03, "-1": 6.8}, "formation_energy_with_fermi_level_in_mid_gap_eV": 5.03, "growth_for_these_energies": {"favours_the_defect": "most", "chemical_potentials_from_elements_at_0_K_eV": {"W": 0.0, "S": -1.36}, "in_equilibrium_with": ["elemental W"]}, "opposite_growth": {"chemical_potentials_from_elements_at_0_K_eV": {"W": -2.73, "S": 0.0}, "in_equilibrium_with": ["elemental S"], "adds_to_formation_energy_eV": 4.09}, "unpaired_electrons": {"+2": null, "+1": 1, "0": 2}}, "structure": {"cell": {"a": 3.169, "c": 19.319}, "sites": [["W", "1a", 0, 0, 0], ["W", "2h", "1/3", "2/3", 0.3233], ["S", "2g", 0, 0, 0.2424], ["S", "2g", 0, 0, 0.4042], ["S", "2h", "1/3", "2/3", 0.0809]], "relaxed_in": "r²SCAN+rVV10", "starting_structure": "a calculated one from the Alexandria database"}, "ground_state": {"method": "r²SCAN+rVV10", "program": "our DFT code", "energy_above_hull_meV_per_atom": 8, "magnetic_order": "none"}, "notes_on_the_results": {"notes": ["Aligned by the mean electrostatic potential, HSE06's valence-band top lies 0.23 eV below r²SCAN+rVV10's, and its conduction-band bottom 0.21 eV above r²SCAN+rVV10's, whose gap is 1.24 eV with the supercell's settings. These values leave out spin–orbit coupling, which narrows the ground state's gap by 0.07 eV. Unless it is said below, a deep level stays put while those edges move, so its depth changes by that edge's shift.", "No negative state was found to be stable in the gap (though the crossing (0/−1) lies only 0.08 eV inside the conduction band).", "At a charge of 0, with two unpaired electrons and 69% of the atoms' spin on one W, it has 3 W at 2.51 to 2.89 Å and 3 S at 2.61 to 2.72 Å, where S had 3 W at 2.41 Å, and lies 0.8 Å off the site. At a charge of +1, with one unpaired electron and 71% of the atoms' spin on one W, it has 3 W at 2.51 to 2.95 Å and 3 S at 2.56 to 2.66 Å, where S had 3 W at 2.41 Å, and lies 0.9 Å off the site. At a charge of +2, it has 3 W at 2.49 to 2.67 Å and 3 S at 2.81 to 2.99 Å, where S had 3 W at 2.41 Å, and lies 0.5 Å off the site.", "Where a closed shell's last filled and first empty orbitals lay close in energy and were at least partly localised, our DFT code relaxed it in r²SCAN+rVV10 both without spin and as a triplet. For the charge of +2, where they lay 0.16 eV apart, the triplet puts a hole into the valence band, and so isn't counted as a state of the defect; its total energy is 0.18 eV lower than the closed shell's. With the true, wider gap the defect might hold such a triplet, so the spin at +2 is unsure in r²SCAN+rVV10. For the charge of −2, where they lay 0.09 eV apart, the triplet puts an electron into the conduction band, and so isn't counted as a state of the defect; its total energy is 0.02 eV lower than the closed shell's. With the true, wider gap the defect might hold such a triplet, so the spin at −2 is unsure in r²SCAN+rVV10. No state with opposed spins and no net moment was sought.", "For the charge of +2 the higher spin is passed over only for how its spread carriers are counted. With the true, wider gap the defect might hold them otherwise than in r²SCAN+rVV10, and that spin might then be the lower. So the energy at a charge of +2 turns on that, and isn't settled. That leaves the list of stable charges and the level (+2/+1) unsettled.", "This method gives each carrier all of its band edge's move from r²SCAN to HSE06, or none of it, though a carrier may really take a part. Carriers that several atoms near the defect share are given none, which may leave the calculated state too low at a charge of +2 and +1. Carriers in a wide orbital are given all of it, which raises the calculated state by 0.2 eV at a charge of −1, and may be too much. So the energy at a charge of +2 turns on that, and isn't settled. That leaves the same results unsettled.", "These further numbers aren't settled. A state at a charge of −2 isn't counted, since a carrier is too loosely held for this method to be trusted on its energy. If it is counted, then by r²SCAN+rVV10's own states, at +2, +1, 0, −1 and −2, (0/−2) lies 0.02 eV below the conduction-band bottom. A carrier in a wide orbital is counted from its band edge there, and moves with it from r²SCAN to HSE06. The energy of so spread an electron depends on the cell. At its one k-point, the perfect crystal's lowest empty level lies 0.37 eV above the conduction-band bottom.", "A separate search, for the crystal's doping limits, found this defect lower, with a formation energy at the valence-band top of 6.54 eV at a charge of −1, though perhaps on another site. So a stable charge or a level may be missing or wrong here.", "These numbers aren't settled, and are only for information. The charges that came out stable are +2, +1 and 0. With the Fermi level at the valence-band top, the formation energy came out at 4.19 eV at a charge of +2.", "At a charge of −1, where it isn't stable, the last carriers may be the band's own, which only so small a cell holds near the defect. Each charge's spin was chosen at a k-point that splits degenerate levels, and in PBEsol unless another came close there or a triplet was run as above, so a higher one may be the true one. An electron that might trap itself beside it wasn't sought. Only the nearest neighbours are listed, so longer bonds may be left out.", "At one or more charges, the potentials at the distant atoms, on which the correction for the supercell's size is aligned, disagree among themselves. So that correction is unusually uncertain there, and the values that it's likeliest to spoil aren't given.", "The remaining notes are on the crystal's structure and ground state.", "The crystal lies 8 meV per atom above another structure of this formula, a measured one (COD 9012191) in space group P6_3/mmc."], "on_the_method": {"known_error": "This sort of defect wasn't checked systematically, but donors' levels deeper than 0.1 eV were 0.4 eV from measured ones on average, and anion vacancies' 0.6 eV; formation energies were 0.5 eV off for Schottky and Frenkel pairs, nearly all in halides, and a like calculation of neutral oxygen vacancies was 0.8 eV off."}}, "run_times": {"this_property": ["Our DFT code, r²SCAN single point, 2 runs (9 atoms): 6 s (98 k-points) and 12 s (288 k-points) on 4 vCPUs (AMD EPYC).", "Our DFT code, r²SCAN single point with band energies, 3 runs (9 atoms, 98 k-points): from 6 s (bands at 8 k-points) to 14 s (bands at 67 k-points) on 4 vCPUs (AMD EPYC), summing to 29 s.", "Our DFT code, HSE06 single point with band energies (9 atoms, 162 k-points, bands at 2 k-points): 59 s on 16 vCPUs (Intel Xeon).", "Our DFT code, r²SCAN single point with band energies (9 atoms, 162 k-points, bands at 4 k-points): 9 s on 4 vCPUs (Intel Xeon).", "Our DFT code, r²SCAN DFPT Γ-point phonons, permittivity and Born charges with their ground state (9 atoms, 162 k-points, further k-points of its own for the field's response): 32 s on 16 vCPUs (Intel Xeon).", "pydefect, finite-size charge corrections, 23 runs: 2 to 4 s each on 4 vCPUs, summing to 57 s.", "Our DFT code, r²SCAN+rVV10 relaxation of a supercell's atoms, to compare its spins, 4 runs (81 atoms, 1 k-point): from 82 s (3 steps) to 6.6 min (spin-polarised, 7 steps) on 4 vCPUs (Intel Xeon), summing to 16 min.", "Its runs, timed or not, include those on the perfect crystal, and any on an element, but not those behind its hull of competing phases."]}}